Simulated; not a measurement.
{"material": "amorphous Fe₅₁B₃₂Co₁₇", "nominal_atomic_percent": {"B": 32.0, "Co": 17.0, "Fe": 51.0}, "how_its_cells_were_made": "The learned potential PET-OMat-S 1.0 cooled 4 melts of about 100 atoms (starting temperature 2500 to 2700 K) at 70 to 74 K/ps, with its pressure corrected to DFT's, to 45% of their starting temperature, and then to 300 K in a few ps. VASP, in r²SCAN at one k-point, with collinear spin from a ferromagnetic start, then relaxed each glass's atoms and volume at 0 K. So fast a quench leaves more disorder than a real glass has, and the composition may really crystallise or unmix.", "cell": "Number 3 of 4. One cell's values scatter about the glass's.", "atoms_in_the_cell": {"B": 31, "Co": 17, "Fe": 50}, "structure": {"method": "A learned potential's quench, relaxed in r²SCAN by VASP.", "cubic_cell_side_angstrom": 9.775, "positions_angstrom": {"B": [[6.86, 6.07, 3.99], [7.16, 8.46, 8.97], [9.28, 2.01, 7.09], [9.06, 3.47, 6.17], [7.83, 2.34, 2.76], [7.53, 4.58, 1.12], [4.44, 9.33, 5.23], [7.17, 5.21, 9.35], [4.49, 5.97, 7.55], [2.46, 8.69, 0.92], [8.44, 8.74, 5.04], [6.75, 7.33, 2.57], [9.51, 0.2, 4.14], [6.79, 2.53, 4.12], [4.58, 4.68, 3.87], [3.17, 0.35, 4.45], [0.03, 6.69, 1.64], [4.93, 3.02, 3.5], [2.07, 4.81, 5.54], [0.09, 3.3, 0.48], [6.64, 9.12, 2.61], [1.83, 6.59, 5.43], [7.76, 4.68, 6.47], [1.67, 0.56, 0.66], [0.42, 5.85, 8.26], [5.04, 2.55, 6.46], [1.16, 1.01, 7.11], [3.72, 0.05, 7.99], [9.59, 7.26, 9.11], [6.07, 1.43, 0.14], [3.5, 3.25, 9.58]], "Co": [[7.33, 8.43, 6.88], [7.84, 2.56, 0.74], [5.78, 3.96, 5.26], [8.95, 9.06, 8.59], [8.18, 5.92, 2.53], [3.64, 6.86, 1.48], [3.33, 1.84, 2.99], [3.35, 1.31, 6.41], [5.92, 5.9, 1.16], [3.92, 5.7, 5.61], [4.83, 2.0, 8.38], [8.36, 6.75, 5.14], [5.05, 6.49, 3.34], [7.53, 0.57, 3.91], [1.61, 7.47, 2.44], [3.4, 3.31, 4.98], [9.26, 0.24, 6.27]], "Fe": [[5.51, 8.34, 1.07], [0.12, 1.52, 9.16], [7.25, 2.4, 6.28], [3.27, 7.81, 4.38], [9.67, 1.33, 2.02], [1.43, 3.45, 3.68], [8.15, 4.36, 4.49], [7.92, 7.32, 0.62], [3.93, 4.04, 1.92], [0.2, 5.26, 6.29], [2.46, 1.71, 8.64], [5.93, 6.85, 8.71], [7.55, 1.16, 8.32], [2.38, 6.3, 7.46], [1.95, 2.53, 1.22], [3.72, 7.9, 8.97], [1.53, 4.15, 8.89], [6.24, 8.33, 4.58], [1.42, 1.25, 4.89], [8.74, 8.31, 2.94], [5.69, 3.57, 0.17], [6.05, 4.39, 7.73], [6.43, 4.14, 2.75], [9.1, 2.22, 4.51], [2.32, 8.94, 6.39], [1.85, 0.02, 2.75], [5.88, 1.52, 2.2], [6.23, 6.25, 6.11], [3.85, 5.33, 9.46], [1.59, 4.95, 1.49], [5.56, 9.5, 8.79], [0.45, 5.9, 3.86], [4.45, 9.31, 2.95], [1.34, 3.06, 6.6], [4.64, 7.96, 6.74], [3.89, 0.72, 0.67], [1.66, 6.8, 0.0], [0.77, 8.29, 4.67], [9.23, 5.27, 0.25], [0.27, 7.64, 6.97], [7.64, 0.11, 0.87], [0.23, 8.8, 0.9], [8.12, 6.28, 7.86], [2.76, 5.57, 3.55], [5.12, 1.41, 4.65], [8.78, 3.75, 8.23], [5.79, 0.41, 6.6], [9.25, 3.8, 2.37], [3.63, 3.92, 7.39], [1.65, 9.17, 8.66]]}}, "density": {"method": "The volume that VASP's r²SCAN gave after the learned potential's quench.", "known_error": "Against 31 measured amorphous metals it was 3% high on average, and its root-mean-square error in a change was 9%.", "g_per_cm3": 7.34}}